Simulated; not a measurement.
{"formula": "Sr2MgMoO6", "space_group": "I4/m", "property": "point defect", "of": {"defect": "Li on Sr's site"}, "method": {"name": "r²SCAN supercell at one k-point, searched from several starting structures in PBEsol, corrected for its size, and set against HSE06's band edges", "program": "VASP 6.6.1, with our DFT code for the band edges and the permittivity, and pydefect 0.10.1 for the correction", "known_error": "Twenty-four acceptors' levels were 0.26 eV from measured ones on average, and mostly too deep, and localised holes were up to 0.8 eV too deep; formation energies were 0.5 eV off for Schottky and Frenkel pairs, nearly all in halides, and a like calculation of neutral oxygen vacancies was 0.8 eV off."}, "notes": ["Charges from +3 to −1 were calculated, in a supercell of 60 atoms whose images lie 9.6 Å apart. There, at one mean-value k-point, away from Γ, VASP relaxed 16 defect structures with PBEsol, and then, with r²SCAN, the best at each charge that the defect held. A relaxation stops, often at its first step in the second functional, once it is predicted to gain under 4 meV more in the first or 8 meV in the second, and that gain is counted. One that runs out of steps may have up to 50 meV left. The size correction (after Kumagai and Oba) uses a static permittivity of 21 to 25 by axis.", "Only the nearest neighbours are listed, so longer bonds may be left out. In such a compound of Mo, HSE06's gap may be too wide as well as too narrow, and the levels' depths err with it. The edges' error also passes into the formation energies of charged states, and of those with a shallow or localised carrier.", "The remaining notes are on the crystal's structure and ground state.", "A measured crystal that otherwise matches it is reported with a distortion to a lower symmetry, which the calculated one lacks.", "The gap in r²SCAN is typically 20 to 30% too narrow, by our tests."], "caution": "Some of these results are doubtful; see the notes after them.", "structure": {"cell": {"a": 5.559, "c": 7.96}, "sites": [["Sr", "4d", 0, 0.5, 0.25], ["Mg", "2a", 0, 0, 0], ["Mo", "2b", 0, 0, 0.5], ["O", "4e", 0, 0, 0.259], ["O", "8h", 0.2239, 0.2946, 0]], "relaxed_in": "r²SCAN", "starting_structure": "a calculated one from the Materials Project"}, "values": {"host_band_gap_eV": 3.54, "stable_charges": null, "transition_levels": [{"charges": "+2/0", "above_valence_band_eV": null, "below_conduction_band_eV": null}, {"charges": "0/-1", "above_valence_band_eV": 0.93, "below_conduction_band_eV": 2.61, "kind": "hole localised at the defect"}], "formation_energy_with_fermi_level_at_valence_band_top_eV": {"+2": null, "+1": null, "0": 2.53, "-1": 3.46}, "formation_energy_with_fermi_level_in_mid_gap_eV": 1.69, "growth_for_these_energies": {"favours_the_defect": "most", "chemical_potentials_from_elements_at_0_K_eV": {"Li": -2.61, "Sr": -5.3}, "in_equilibrium_with": ["O₂ gas at 1000 K and 1 bar", "solid MgO from the Materials Project", "solid SrMoO₄ from the Materials Project", "solid Li₄MoO₅"]}, "unpaired_electrons": {"+2": null, "0": 1, "-1": 0}, "capture_of_a_carrier": {"charge_before": 0, "captures": "electron", "zero_phonon_line_eV": 2.61, "relaxation_energy_eV": 1.14, "mean_phonon_energy_meV": 51, "huang_rhys_factor": 22.4, "classical_barrier_to_nonradiative_capture_eV": 0.47, "emission_peak_if_radiative_eV": 1.47, "emission_width_at_300_K_eV": 0.65}}, "ground_state": {"method": "r²SCAN", "program": "our DFT code", "energy_above_hull_meV_per_atom": 0, "magnetic_order": "none"}, "notes_on_the_results": {"notes": ["Aligned by the mean electrostatic potential, HSE06's valence-band top lies 0.73 eV below r²SCAN's, and its conduction-band bottom 0.24 eV above r²SCAN's, whose gap is 2.57 eV with the supercell's settings. Unless it is said below, a deep level stays put while those edges move, so its depth changes by that edge's shift.", "At the level (0/−1) the hole is localised on a single O (one with 1 Mg, 1 Mo and 4 Sr neighbours). Its energy is taken from the orbital that it empties, in the distorted cell with that orbital filled, since r²SCAN would spread it out, and moves with the valence-band top from r²SCAN to HSE06.", "At a charge of −1, it has 6 O at 1.97 to 2.89 Å, where Sr had 12 O at 2.61 to 3.00 Å (of which 6 O are now 3.07 to 3.62 Å away), and lies 0.8 Å off the site. At a charge of +2, with one unpaired electron and 81% of the atoms' spin on two O, it has 6 O at 2.00 to 2.93 Å, where Sr had 12 O at 2.61 to 3.00 Å (of which 6 O are now 3.05 to 3.63 Å away), and lies 0.7 Å off the site, and one O atom has moved 1.5 Å towards the defect's site, and two O have formed a bond of 1.37 Å. At a charge of 0 the defect has the localised hole. 69% of its orbital is on one O, with 12% on another O nearby. The first O's bond to Mo, of 1.95 Å, lengthens by 0.18 Å, its bond to Mg, of 2.05 Å, shortens by 0.02 Å, and its 4 bonds to Sr, of 2.56 to 3.05 Å, lengthen by between 0.01 and 0.09 Å. Farther out, one Li at 4.59 Å moves most, by 0.33 Å.", "At a charge of +1 it or the atoms near it can rearrange, but the best such structure that was found didn't come out stable: it has 7 O at 2.04 to 2.71 Å, where Sr had 12 O at 2.61 to 3.00 Å (of which 5 O are now 3.02 to 3.47 Å away), and lies 0.6 Å off the site, and one O atom has moved 1.5 Å off its site, and two O have formed a bond of 1.51 Å.", "At a charge of 0 the defect can capture an electron from the conduction-band bottom, which frees 2.61 eV. The atoms then move, by 3.3 amu^½ Å in mass-weighted distance, and give 1.14 eV to phonons, so the emission peaks at 1.47 eV. Of that relaxation, 0.39 eV is the correction for the cell's size, mostly for the ions' polarisation beyond it. The motion and its forces are only those within the cell. By the forces that set off that motion, the phonons' mean energy is 51 meV, and so the Huang–Rhys factor is 22. That makes the band 0.57 eV wide at half its height in the cold, and 0.65 eV at 300 K. The two states' parabolas cross 0.47 eV up, which is the classical barrier to capture without light. Any error in HSE06's gap passes into these energies. Stiff modes rule the phonons' mean energy, so the Huang–Rhys factor is a lower bound. The electron is taken from its band's edge, though by this method it first traps itself in this crystal, by 0.33 eV, which would lower the zero-phonon line by as much. In our tests in GaN, this method's emission peaks were 0.15 to 0.9 eV too low.", "Where this defect's charge is +2 or +1, an atom has left its site, or a carrier lies some way off, so the defect has no clear centre. The size correction's point charge is then put at whichever of several places, among the defect's parts, makes the correction largest. One point charge describes so extended a defect only roughly, so those energies and their levels are less sure.", "By this method a hole also traps itself in the perfect crystal, by 0.55 eV, so no more than the rest of its depth binds it to the defect.", "O₂ is taken as no richer than at 1000 K and 1 bar, and all else is at 0 K. With the Fermi level less than 0.08 eV below the conduction-band bottom its energy is below zero, so it would form until it had pushed the Fermi level back.", "With two or more holes, this defect may have a lower structure than the search found, since two O atoms can then bond, and not every pair was tried. So the values that this is likeliest to change aren't given, and the others are for the structures that were found.", "At one or more charges, the potentials at the distant atoms, on which the correction for the supercell's size is aligned, disagree among themselves. So that correction is unusually uncertain there, and the values that it's likeliest to spoil aren't given."]}, "run_times": {"this_property": ["Our DFT code, r²SCAN single point (10 atoms, 4×4×4 k-mesh): 7 s on 4 vCPUs (AMD EPYC).", "Our DFT code, HSE06 single point with band energies (10 atoms, 4×4×4 k-mesh, bands at 3 k-points): 27 s on 16 vCPUs (AMD EPYC).", "Our DFT code, r²SCAN single point with band energies (10 atoms, 6×6×6 k-mesh, bands at 4 k-points): 8 s on 4 vCPUs (AMD EPYC).", "Our DFT code, r²SCAN DFPT Γ-point phonons, permittivity and Born charges with their ground state (10 atoms, 5×5×5 k-mesh, further k-points of its own for the field's response): 13 s on 16 vCPUs (AMD EPYC).", "pydefect, finite-size charge corrections, 27 runs: 1 to 5 s each on 4 vCPUs, summing to 71 s.", "Its runs, timed or not, include those on the perfect crystal, and any on an element, but not those behind its hull of competing phases."]}}